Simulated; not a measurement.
{"material": "amorphous SiO₂/largely crystalline HfO₂ with an oxide layer of 50% Ta and 50% Zr, at 10.9×10¹⁴ cations/cm²", "family": "thinner and thicker dipole layers between amorphous silica and largely crystalline hafnia", "design": {"dopant": "Ta", "codopant": "Zr", "share": 50, "cations": 12}, "added_cations_1e14_per_cm2": {"Ta": 5.44, "Zr": 5.44}, "method": "Learned potentials made this structure. NEP89 quenched the two films, and PET-MAD relaxed them, and then, with every mass set to 25 u, melted the middle of the stack at 5000 K, held it at 3200 K for 4.5 ps, cooled it to 1400 K in 9 ps and then to 100 K, and relaxed it. r²SCAN at 500 eV (PAW, Γ point, dipole correction) then relaxed it for up to 12 steps, towards 0.12 eV/Å. Atoms tagged 0 stayed where the potentials put them, and those tagged 2 moved as one body. The undoped stacks' and crystalline oxides' values were calculated beforehand in the DFT code, with the same PAW files. A threshold shift is the vacuum step of a blank, which is the same stack with a layer of HfO₂, less this stack's. The blank's layer has as many cations as this one. What HSE06 adds to the blank is taken from a blank with eight. No cell was tested for whether bonds still join the silica to the hafnia.", "check_against_measurements": "At this dose the method failed its check. With La, Al and Y, mean shifts from the blank were 0.37 V off, where predicting no shift gives 0.29, though the three came out in the measured order. From the stack with no layer, which wasn't the check's zero, they were 0.20 V off. The measured values were interpolated or scaled from other doses, and the other elements and quantities are unchecked at this one. Measured with Ta alone, in other stacks: about +0.1 V from a cap of unknown dose (Sato et al., VLSI Symposium 2008). No measured shift was compared for Zr.", "limits": "There is no silicon channel, gate metal or fixed charge, and the layer was put at the interface by hand. The potentials have no explicit long-range electrostatics. PET-MAD's energies favour large dipoles more than r²SCAN's do, so it probably exaggerates differences between layers. The slab's free faces can set its gap. The melt's height is fixed by an assumed volume for each oxide, which the added thickness mostly repeats.", "note": "This is one small glass. Its step scatters from glass to glass by 0.6 to 1.2 V, depending on the layer, so only the mean of many is a prediction. A state's shares are as the DFT code divides it among the atoms, and another division would give other shares.", "zero_of_the_shifts": "The blank only adds HfO₂ to HfO₂, which should shift nothing, yet its vacuum step lies 0.41 ± 0.05 V from that of the stack with no layer, for an unknown cause. So the zero of these shifts is unsure by about that much, and those from the blank were mostly more negative than the measured ones. This layer's mean shift is negative from the blank and positive from the stack with no layer, so the calculation doesn't show which way it moves a threshold.", "threshold_shift_of_all_cells_V": {"mean": -0.177, "standard_error": 0.065, "cells": 128, "mean_from_the_stack_with_no_layer": 0.232}, "r2SCAN": {"vacuum_step_hafnia_less_silica_eV": -1.559, "slab_gap_eV": 4.03, "highest_filled_state_shares": {"Si": 0.0, "O": 0.93, "Hf": 0.0, "Zr": 0.02, "Ta": 0.05}, "lowest_empty_state_shares": {"Si": 0.0, "O": 0.37, "Hf": 0.13, "Zr": 0.43, "Ta": 0.06}, "threshold_shift_V": -0.354, "largest_force_left_eV_per_angstrom": 0.077, "dopants": {"Ta": {"effective_coordination_number": 4.84, "oxygen_bond_angstrom": 1.922, "share_of_its_oxygens_on_Si": 0.19, "share_of_its_oxygens_on_Hf": 0.54}, "Zr": {"effective_coordination_number": 5.62, "oxygen_bond_angstrom": 2.108, "share_of_its_oxygens_on_Si": 0.04, "share_of_its_oxygens_on_Hf": 0.69}}, "Si_O_Si_bridges": 45, "oxygens_on_one_Si": 6, "O_O_bonds": 0}, "structure_from_the_learned_potentials": {"cell_angstrom": [10.5, 10.5, 31.0], "elements": "Si O Si O O O O O O Si O O O O Si Si O Si O Si O O O O Si O Si Si O O Si O O Si Si Si O O O Si O Si O O O Si Si Si Si O O O O O O O O O O O Si Si O O Si O O Si O O O O O O O Hf Hf O O Hf O O O Hf O O Hf O Hf O O Hf O Hf O O Hf Hf O O Hf O O Hf O O O O Hf Hf Hf O O O O O Hf O Hf O O O O O O O O Hf Hf O O O Hf Hf Hf O O O O O O Hf Hf O O O Zr O O Zr O O O O Ta O O Zr Ta Ta O O O O O O Zr O Ta O O O Zr O Zr Ta Ta O O O O O O", "tags": "000101000011010100011110011110011111011001010010000110010001110111100011112121111121212121212111112212112121222211122122222112111221221212221222111111111111111111111111111111111111111", "positions_angstrom": [[9.522, 5.212, 6.465], [1.116, 10.161, 7.675], [8.882, 2.516, 6.458], [1.644, 9.992, 11.845], [2.77, 6.05, 5.632], [7.585, 2.12, 13.289], [8.828, 3.955, 5.681], [6.67, 3.954, 9.031], [2.35, 8.626, 5.75], [1.227, 9.735, 6.086], [0.383, 7.787, 12.543], [9.636, 5.497, 12.647], [7.623, 1.512, 6.191], [4.503, 8.364, 10.001], [9.323, 7.994, 6.404], [3.256, 4.442, 9.226], [2.025, 3.406, 5.37], [4.542, 7.228, 8.915], [2.175, 1.933, 7.421], [2.905, 0.444, 11.425], [8.39, 1.018, 10.768], [0.564, 1.88, 9.393], [3.116, 1.667, 12.479], [5.944, 7.46, 8.097], [6.15, 8.318, 6.717], [4.248, 10.099, 11.756], [9.525, 6.98, 12.075], [10.279, 8.038, 9.473], [2.745, 0.626, 9.784], [8.635, 5.38, 7.832], [1.447, 2.0, 5.963], [7.382, 9.09, 10.371], [6.125, 2.091, 11.001], [7.117, 8.809, 11.962], [6.93, 1.72, 14.767], [0.401, 3.317, 10.186], [1.71, 0.561, 5.242], [4.231, 3.185, 9.588], [5.743, 7.993, 12.257], [3.375, 7.465, 6.201], [9.518, 6.581, 5.622], [7.241, 1.298, 11.916], [7.717, 8.217, 6.297], [4.146, 5.782, 9.594], [3.365, 7.484, 7.826], [2.111, 4.739, 6.346], [1.579, 8.378, 11.635], [8.258, 4.146, 8.808], [6.875, 0.624, 7.357], [3.033, 4.495, 7.642], [9.944, 7.774, 7.911], [6.923, 10.318, 12.528], [0.447, 3.132, 11.803], [5.924, 9.937, 6.809], [8.842, 2.826, 8.056], [9.88, 9.572, 9.834], [4.935, 7.755, 5.745], [0.576, 4.932, 6.844], [10.242, 9.147, 5.716], [1.308, 7.971, 10.057], [8.414, 10.216, 9.78], [5.753, 2.657, 9.51], [5.98, 1.523, 8.349], [9.452, 7.01, 10.434], [4.374, 8.505, 11.588], [9.439, 4.089, 9.98], [3.019, 6.105, 16.539], [1.67, 0.915, 8.573], [10.326, 1.927, 6.086], [8.086, 10.448, 8.202], [1.767, 4.239, 9.878], [3.023, 7.757, 12.073], [4.938, 8.68, 21.498], [7.408, 2.661, 16.123], [1.445, 4.643, 25.753], [2.994, 7.05, 18.481], [8.45, 6.088, 24.223], [9.621, 6.524, 19.912], [10.26, 8.426, 15.959], [10.166, 7.632, 21.54], [1.358, 6.611, 22.138], [5.173, 3.273, 20.812], [6.693, 2.252, 23.747], [10.021, 2.317, 21.615], [1.438, 2.199, 25.69], [6.886, 8.574, 19.717], [3.194, 3.495, 25.329], [10.074, 0.975, 20.102], [6.695, 3.502, 25.333], [10.349, 5.819, 16.391], [4.948, 9.893, 25.75], [3.326, 2.167, 21.523], [10.192, 7.495, 23.732], [2.9, 8.021, 21.748], [8.435, 0.954, 21.985], [8.21, 7.998, 17.45], [8.471, 10.116, 20.126], [4.98, 9.597, 19.585], [6.698, 10.222, 23.936], [8.451, 9.9, 25.747], [6.724, 2.141, 21.51], [3.198, 4.966, 23.938], [8.295, 3.503, 21.818], [6.731, 7.53, 21.568], [10.194, 10.221, 23.926], [1.231, 9.146, 21.678], [3.193, 2.245, 23.742], [10.138, 3.359, 17.636], [4.948, 0.836, 24.227], [10.198, 8.749, 25.316], [1.446, 0.833, 24.215], [10.186, 2.249, 23.736], [2.019, 2.34, 19.555], [4.982, 1.182, 22.207], [2.911, 4.142, 21.356], [8.446, 2.207, 25.699], [4.948, 6.084, 24.226], [6.578, 0.643, 20.086], [3.199, 8.747, 25.32], [6.708, 7.5, 23.741], [3.201, 7.493, 23.737], [3.2, 10.218, 23.929], [4.942, 4.645, 25.758], [5.007, 2.908, 17.618], [8.435, 8.791, 21.703], [1.447, 7.452, 25.685], [3.23, 6.589, 20.453], [8.437, 4.841, 20.244], [6.738, 1.784, 18.08], [8.457, 7.456, 25.698], [6.697, 4.973, 23.944], [1.459, 1.328, 21.965], [8.446, 0.84, 24.221], [1.447, 6.079, 24.219], [3.344, 1.589, 17.975], [4.941, 2.202, 25.703], [8.403, 6.221, 22.037], [4.953, 7.453, 25.696], [8.447, 4.65, 25.754], [10.196, 4.966, 23.933], [5.132, 6.08, 22.132], [6.703, 8.75, 25.326], [10.193, 3.496, 25.325], [1.449, 9.893, 25.74], [1.279, 5.699, 18.693], [4.061, 3.859, 15.028], [8.741, 9.83, 16.324], [4.86, 7.937, 18.257], [10.199, 8.969, 19.587], [6.691, 6.864, 18.139], [5.741, 5.647, 16.831], [2.933, 1.047, 15.827], [6.561, 5.957, 20.058], [9.681, 3.629, 14.746], [1.037, 3.827, 18.651], [1.479, 5.584, 13.933], [7.375, 0.227, 15.239], [1.445, 6.915, 15.386], [3.407, 2.163, 14.347], [4.397, 5.036, 20.681], [1.718, 2.975, 14.221], [5.329, 1.717, 14.505], [2.913, 8.862, 19.717], [2.262, 8.637, 14.924], [10.354, 3.859, 20.331], [1.482, 7.994, 17.515], [1.388, 9.885, 16.199], [4.106, 5.161, 18.777], [4.242, 4.555, 16.768], [3.602, 0.704, 20.051], [5.105, 0.423, 17.962], [8.303, 5.356, 18.094], [1.386, 10.458, 20.032], [2.525, 3.452, 17.371], [10.068, 7.128, 17.95], [8.785, 4.485, 16.225], [0.372, 4.14, 13.426], [1.865, 0.158, 18.035], [7.844, 5.606, 15.307], [7.456, 3.019, 19.472], [8.165, 0.26, 18.065], [8.295, 7.916, 12.614], [10.28, 0.476, 15.952]]}, "structure_after_r2SCAN": {"cell_angstrom": [10.5, 10.5, 31.0], "elements": "Si O Si O O O O O O Si O O O O Si Si O Si O Si O O O O Si O Si Si O O Si O O Si Si Si O O O Si O Si O O O Si Si Si Si O O O O O O O O O O O Si Si O O Si O O Si O O O O O O O Hf Hf O O Hf O O O Hf O O Hf O Hf O O Hf O Hf O O Hf Hf O O Hf O O Hf O O O O Hf Hf Hf O O O O O Hf O Hf O O O O O O O O Hf Hf O O O Hf Hf Hf O O O O O O Hf Hf O O O Zr O O Zr O O O O Ta O O Zr Ta Ta O O O O O O Zr O Ta O O O Zr O Zr Ta Ta O O O O O O", "tags": "000101000011010100011110011110011111011001010010000110010001110111100011112121111121212121212111112212112121222211122122222112111221221212221222111111111111111111111111111111111111111", "positions_angstrom": [[9.522, 5.212, 6.465], [1.116, 10.161, 7.675], [8.882, 2.516, 6.458], [1.561, 9.967, 11.778], [2.77, 6.05, 5.632], [7.51, 2.224, 13.173], [8.828, 3.955, 5.681], [6.67, 3.954, 9.031], [2.35, 8.626, 5.75], [1.227, 9.735, 6.086], [0.314, 7.749, 12.546], [9.429, 5.519, 12.566], [7.623, 1.512, 6.191], [4.475, 8.364, 10.01], [9.323, 7.994, 6.404], [3.244, 4.452, 9.223], [2.025, 3.406, 5.37], [4.542, 7.228, 8.915], [2.175, 1.933, 7.421], [2.818, 0.426, 11.365], [8.368, 1.051, 10.731], [0.575, 1.877, 9.392], [2.924, 1.742, 12.291], [5.944, 7.46, 8.097], [6.15, 8.318, 6.717], [4.15, 10.107, 11.789], [9.411, 7.01, 12.033], [10.24, 8.044, 9.467], [2.754, 0.566, 9.731], [8.635, 5.38, 7.832], [1.447, 2.0, 5.963], [7.334, 9.13, 10.352], [6.058, 2.085, 10.956], [7.054, 8.862, 11.94], [6.695, 1.935, 14.578], [0.391, 3.323, 10.156], [1.71, 0.561, 5.242], [4.206, 3.186, 9.554], [5.694, 8.041, 12.266], [3.375, 7.465, 6.201], [9.518, 6.581, 5.622], [7.197, 1.336, 11.845], [7.717, 8.217, 6.297], [4.139, 5.787, 9.599], [3.365, 7.484, 7.826], [2.111, 4.739, 6.346], [1.523, 8.348, 11.632], [8.258, 4.146, 8.808], [6.875, 0.624, 7.357], [3.033, 4.495, 7.642], [9.944, 7.774, 7.911], [6.883, 10.374, 12.495], [0.342, 3.119, 11.757], [5.924, 9.937, 6.809], [8.842, 2.826, 8.056], [9.862, 9.579, 9.845], [4.935, 7.755, 5.745], [0.576, 4.932, 6.844], [10.242, 9.147, 5.716], [1.253, 7.913, 10.068], [8.4, 10.23, 9.774], [5.727, 2.67, 9.476], [5.98, 1.523, 8.349], [9.357, 7.05, 10.404], [4.314, 8.516, 11.595], [9.449, 4.118, 9.948], [2.678, 6.3, 16.216], [1.67, 0.915, 8.573], [10.326, 1.927, 6.086], [8.086, 10.448, 8.202], [1.757, 4.247, 9.88], [2.97, 7.745, 12.07], [4.564, 8.851, 21.166], [7.12, 2.89, 15.905], [1.052, 4.832, 25.404], [2.65, 7.242, 18.143], [8.057, 6.277, 23.874], [9.244, 6.707, 19.574], [9.94, 8.628, 15.647], [9.789, 7.82, 21.195], [0.973, 6.79, 21.782], [4.785, 3.445, 20.443], [6.3, 2.441, 23.398], [9.635, 2.503, 21.278], [1.045, 2.388, 25.342], [6.521, 8.755, 19.384], [2.801, 3.684, 24.981], [9.701, 1.159, 19.778], [6.302, 3.691, 24.985], [9.979, 6.047, 16.064], [4.555, 10.082, 25.401], [2.933, 2.366, 21.18], [9.799, 7.684, 23.383], [2.519, 8.192, 21.399], [8.048, 1.142, 21.647], [7.871, 8.171, 17.127], [8.101, 10.306, 19.813], [4.61, 9.774, 19.265], [6.305, 10.411, 23.588], [8.058, 10.089, 25.399], [6.333, 2.325, 21.176], [2.805, 5.155, 23.589], [7.911, 3.689, 21.49], [6.356, 7.71, 21.225], [9.801, 10.41, 23.577], [0.855, 9.329, 21.34], [2.8, 2.434, 23.393], [9.82, 3.578, 17.36], [4.555, 1.025, 23.879], [9.805, 8.938, 24.967], [1.053, 1.022, 23.866], [9.794, 2.438, 23.387], [1.647, 2.512, 19.258], [4.594, 1.378, 21.863], [2.538, 4.337, 21.0], [8.053, 2.396, 25.35], [4.555, 6.273, 23.878], [6.201, 0.814, 19.774], [2.806, 8.936, 24.971], [6.315, 7.689, 23.392], [2.808, 7.682, 23.388], [2.807, 10.407, 23.58], [4.549, 4.834, 25.409], [4.668, 3.086, 17.28], [8.06, 8.968, 21.378], [1.054, 7.641, 25.336], [2.872, 6.766, 20.11], [8.066, 5.018, 19.921], [6.376, 1.949, 17.775], [8.065, 7.645, 25.349], [6.304, 5.161, 23.595], [1.068, 1.516, 21.634], [8.053, 1.029, 23.872], [1.054, 6.268, 23.87], [3.006, 1.775, 17.675], [4.548, 2.391, 25.355], [8.02, 6.399, 21.696], [4.56, 7.642, 25.347], [8.054, 4.839, 25.406], [9.804, 5.155, 23.585], [4.753, 6.259, 21.791], [6.31, 8.939, 24.977], [9.8, 3.685, 24.977], [1.056, 10.082, 25.392], [0.922, 5.914, 18.372], [3.752, 4.044, 14.706], [8.414, 10.018, 16.069], [4.503, 8.125, 17.931], [9.827, 9.148, 19.245], [6.334, 7.058, 17.804], [5.392, 5.854, 16.483], [2.748, 1.138, 15.599], [6.188, 6.138, 19.722], [9.41, 3.684, 14.611], [0.708, 4.032, 18.371], [1.304, 5.572, 13.791], [6.967, 0.436, 15.134], [1.092, 7.104, 15.048], [3.191, 2.275, 14.132], [4.04, 5.219, 20.33], [1.453, 2.949, 14.14], [5.127, 1.971, 14.219], [2.541, 9.039, 19.387], [1.945, 8.82, 14.627], [9.989, 4.058, 20.024], [1.15, 8.194, 17.177], [1.06, 10.074, 15.89], [3.766, 5.348, 18.433], [3.897, 4.753, 16.433], [3.222, 0.875, 19.73], [4.751, 0.599, 17.668], [7.914, 5.526, 17.767], [1.017, 10.656, 19.7], [2.188, 3.641, 17.078], [9.746, 7.339, 17.645], [8.441, 4.683, 15.945], [0.167, 4.156, 13.343], [1.5, 0.364, 17.721], [7.506, 5.707, 14.918], [7.087, 3.19, 19.158], [7.828, 0.446, 17.796], [8.249, 8.002, 12.597], [9.936, 0.672, 15.681]]}, "run_times": ["melt and quench of 2 cells with the learned potential PET-MAD, 64 runs (183 atoms): 2,191 to 5,471 s each on 4 vCPUs (AMD EPYC, Intel Xeon).", "r²SCAN relaxation, 128 runs (183 atoms): 156 to 1,100 s each on 16 vCPUs (AMD EPYC, Intel Xeon).", "HSE06 single point, 4 runs (183 atoms): 549 to 808 s each on 16 vCPUs (AMD EPYC)."]}